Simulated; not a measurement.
{"formula": "Nd4Mg3Co2", "space_group": "P2/m", "property": "plasma frequency and Fermi velocity", "method": {"name": "r²SCAN", "program": "Our DFT code and BoltzTraP2 26.3.1", "known_error": "In our tests on 28 metals, its plasma frequencies missed the measured ones by 13% in the median and were mostly too high, most of all in the magnets Fe and FeSn, at 1.7 and 2.6 times the measured."}, "notes": ["BoltzTraP2 interpolated the bands from 2580 irreducible k-points. The sums over the Fermi surface are at 300 K, without spin–orbit coupling. The plasma frequency is Drude's, unscreened. All electrons are taken to have one mean free path λ, which isn't calculated. Correlations that make electrons heavier are left out.", "These are the figures of the magnetic order that is given, and can change much with that order.", "The remaining notes are on the crystal's structure and ground state.", "Nd is calculated as trivalent, with its 4f electrons held in the core, so their moment and levels are left out. Its PAW file is pslibrary's, regenerated with an added f projector that was set by agreement with VASP.", "r²SCAN puts the magnetic metals Cr, Fe and Co too low in energy beside many of their compounds, so one that has been made can seem unstable, most of all where that element is among its competing phases.", "r²SCAN can give a metal moments that are too large, or that the real one lacks, and can choose the wrong order."], "caution": "The crystal's structure or ground state is in some doubt; see the notes after the results.", "values": {"plasma_frequency_eV": 1.96, "rms_fermi_velocity_1e5_m_per_s": 2.16, "resistivity_times_mean_free_path_1e-16_ohm_m2": 30.3, "lowest_plasma_frequency_eV": 1.76, "highest_plasma_frequency_eV": 2.1, "resistivity_times_mean_free_path_along_best_axis_1e-16_ohm_m2": 27.8, "resistivity_times_mean_free_path_along_worst_axis_1e-16_ohm_m2": 36.4}, "structure": {"cell": {"a": 7.776, "b": 3.749, "c": 8.506, "beta": 109.25}, "sites": [["Nd", "2m", 0.0916, 0, 0.7203], ["Nd", "2m", 0.3928, 0, 0.1835], ["Mg", "1b", 0, 0.5, 0], ["Mg", "2n", 0.2981, 0.5, 0.5032], ["Co", "2n", 0.3537, 0.5, 0.9007]], "relaxed_in": "r²SCAN", "starting_structure": "a calculated one from the Materials Project"}, "ground_state": {"method": "r²SCAN", "program": "our DFT code", "energy_above_hull_meV_per_atom": 35, "magnetic_order_without_4f_moments": "antiferromagnetic", "kind_of_order_is_decided_in_this_method": false}, "notes_on_the_results": {"notes": ["The plasma frequency is 2.10 eV along b, 2.01 at 7° from the normal to the bc plane and 1.76 at 7° from c, with a root mean square of 1.96. On their own k-mesh, these sums have 0.82 states per eV and atom at the Fermi level.", "The resistivity times λ is 27.8 × 10⁻¹⁶ Ω m² at 6° from the normal to the bc plane, 28.2 along b and 36.4 at 6° from c, with a harmonic mean of 30.3.", "The remaining notes are on the crystal's structure and ground state.", "The magnetic order is undecided, since the lowest states are too close to rank with confidence."]}, "run_times": {"this_property": ["Our DFT code, r²SCAN single point with band energies, 15 runs (18 atoms, 192 k-points, spin-polarised): from 40 s (bands at 52 k-points) to 2.2 min (bands at 430 k-points) on 16 vCPUs (AMD EPYC), summing to 24 min.", "BoltzTraP2, band interpolation and Boltzmann transport, 5 runs (18 atoms, 22 bands): from 4 s (52 irreducible k-points) to 40 s (2,580 irreducible k-points) on 4 vCPUs (AMD EPYC), summing to 63 s.", "Together these used 6.4 vCPU-hours."]}}